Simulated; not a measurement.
{"film": "amorphous In–Ga oxide (In:Ga = 3:1)", "defect": "two added H, from a split H₂", "method": "Plane-wave PAW DFT in VASP 6.6.1, with the potentials In_d, Ga_d_GW, Zn, O and H, at 450 eV, in a periodic amorphous cell of about 72 metal atoms, made self-consistent at the one k-point (¼, ¼, ¼). Each run begins with a rough one in PBEsol, which in a charged cell gives a BRMIX warning, as it starts from neutral atoms. Every run is a single point at a structure that r²SCAN relaxed in our DFT code, in a cell that a learned potential had quenched. A defect's structure is a minimum from a search about one site. It needn't be the lowest there, nor its charge the stable one. The cell has one defect for about 100 O, and a uniform background cancels any charge. Its O are matched to the perfect film's by the least movement, which also names any vacant site, and a distance from the defect is from the nearest of that site and its H. r²SCAN and LAK are meta-GGAs, and HSE06 is a screened hybrid. A shift is a core electron's binding energy, as XPS sees it, less its element's mean in the perfect cell. An initial-state shift has no hole, and is that of the depth of r²SCAN's 1s level, for the metals too. A shift with the hole comes from the cost in total energy of taking an electron from one atom's O 1s, In 3d, Ga 2p or Zn 2p shell and out of the cell, while the valence electrons relax, without spin, and the atoms and the other core electrons are held. That cost less the 1s level's depth is set against its mean over eight O, or two atoms of that metal, drawn at random from the perfect cell, and the difference is added to the initial-state shift. A defect's cell is aligned with the perfect one on the levels of the half of the atoms that lie furthest from the defect. The atoms described are any hydroxyl's O, the nearest metal to any H on metal and, where electrons are trapped, the nearby metal or pair of metals whose spheres gain most s electrons in r²SCAN. Beside an H, those must also match the metals that hold the electrons in our DFT code. If that leaves no O or no metal, the most changed one is added, which is that within 4 Å whose 1s level the defect moves most, up or down. In, Ga and Zn count as bonded to O within 2.65, 2.35 and 2.5 Å, and to H within 2.45, 2.2 and 2.25, and H to O within 1.3.", "film's_making": "The film is modelled by 8 cubic, periodic and stoichiometric cells of 180 atoms, with no surface and no hydrogen of their own. A learned potential cooled each from a melt, at 10 K/ps from 1,900 to 700 K, at no pressure. r²SCAN relaxed the cells to zero pressure, though a cube keeps a shear stress of about 1 GPa, and aged them: it put a vacancy (neutral, and +2) or a proton at each O, or a hydride beside each metal atom, relaxed, undid that and relaxed again, and kept any form that was over 0.04 eV lower with no O–O or metal–metal bond. A wider search can still find lower ones. A sputtered or ALD film isn't made so, and its structure may differ.", "known_errors": "An initial-state shift can have the wrong sign beside a defect: in our first 450 or so defects, r²SCAN's hole added 0.4 to 1.0 eV at a hydroxyl, and took 0.3 to 1.0 eV from a metal with trapped electrons, 0.2 ± 0.1 from a hydride's metal and 0.1 ± 0.2 from an O beside a vacancy. Beside a charged defect that was alone, with no free carriers, the shifts would be roughly 0.2 eV higher for each positive charge and lower for each negative one, which can be 100% of them, and that isn't added. The few drawn atoms leave the zero of the shifts with a hole unsure by about 0.04 eV, or 8% of a shift of 0.5 eV. In five defects' cells, a cutoff of 600 eV or four k-points moved r²SCAN's shifts by at most 0.01 eV, or 2% of their mean size. Between gases, such shifts were within about 5% of those of PySCF with all electrons, though each metal had only two or three gases. No larger cell was tried, and no second code has repeated a film.", "lab_check": "Against hydroxyls' measured O 1s shifts in eight crystalline hydroxides and oxyhydroxides, r²SCAN's were 14% (0.16 eV) off on average, mostly too small, which passes our bar of 25%. LAK's and HSE06's were 12% off. In amorphous InGaZnO₄, ZnGa₂O₄ and ZnAl₂O₄, seven separations of O 1s from a metal's line, less the same in that metal's own oxide, were 92% (0.23 eV) off in r²SCAN, which misses that bar, though the sources themselves scatter by 0.1 to 0.3 eV. The shifts of metal–metal bonds in GaSe and InSe had the right sign and were 33% too small, but are too few for a test. No shift at a vacancy or a hydride was checked.", "series": "XPS shifts: split H₂ molecules in amorphous In–Ga oxide (In:Ga = 3:1)", "cell": {"name": "cell 6, site 107", "atoms_with_no_defect": "In54 Ga18 O108", "side_Å": 13.28, "film's_density_g/cm³": 6.51}, "charge": "0", "hydrogen_is": "one H on metal and a hydroxyl", "atoms_within_4_Å_of_the_defect_or_described_below,_by_their_numbers_in_this_cell,_xyz_in_Å": "H 180: 0.00 0.00 0.00; H 181: -1.16 0.84 0.39; O 84: -1.89 1.38 0.76; In 35: 0.96 -0.29 1.61; In 0: -1.30 -1.23 -1.57; Ga 58: -3.43 1.04 -0.39; O 106: -0.59 -2.37 0.03; In 9: -0.64 3.02 1.48; O 144: -0.03 1.28 2.71; O 107: -2.21 0.66 -2.02; O 139: 2.63 0.49 0.56; O 152: -3.14 -0.95 -0.21; In 46: -2.38 -1.53 1.60; Ga 60: 2.95 0.27 -1.22; O 142: -0.69 -1.37 2.87; O 136: 2.40 -1.51 -1.60; O 119: 1.09 3.20 0.32; O 158: 1.79 -2.30 1.68; O 173: 2.12 1.61 -2.13; O 151: -3.74 2.92 -0.39; O 83: 0.00 -0.83 -3.33; In 36: 1.58 -3.03 -0.33; Ga 55: 1.22 3.05 -1.45; O 174: -0.30 3.04 -2.50; O 156: -4.84 1.09 1.05; O 166: -3.54 -0.56 3.08; O 100: -2.15 3.75 2.76; In 23: -1.09 0.20 4.27; In 2: -0.75 1.31 -3.64", "atoms": [{"line": "O 1s of atom 84", "is": "a hydroxyl's O", "neighbours_(and_how_many_O_each_metal_has)": "Ga at 1.95 Å (6 O), In at 2.18 Å (6 O); H at 0.984 Å", "from_the_defect_Å": 0.98, "in_the_perfect_film": "Ga at 1.90 Å (6 O), In at 2.15 Å (5 O), In at 2.29 Å (6 O)", "moved_from_there_Å": 0.4, "initial-state_shift_in_r²SCAN_eV": 0.49, "of_which_the_change_from_the_perfect_film_eV": 1.01, "shift_with_the_hole_eV": {"r²SCAN": 1.16, "LAK": 1.27, "HSE06": 1.14}}, {"line": "In 3d of atom 35", "is": "the nearest metal to an H on metal", "neighbours": "O at 2.12, 2.15, 2.18, 2.26 and 2.34 Å; H at 1.90 Å; nearest metal In at 3.22 Å", "from_the_defect_Å": 1.9, "in_the_perfect_film": "O at 2.10, 2.11, 2.15, 2.28, 2.28 and 2.32 Å; nearest metal In at 3.18 Å", "moved_from_there_Å": 0.23, "initial-state_shift_in_r²SCAN_eV": 0.08, "of_which_the_change_from_the_perfect_film_eV": -0.08, "shift_with_the_hole_eV": {"r²SCAN": -0.04, "LAK": -0.03, "HSE06": -0.08}}], "other_atoms_within_4_Å": {"columns": "the atom (and its neighbours), its distance from the defect in Å, its initial-state shift in r²SCAN, and the change in that from the perfect film, in eV", "rows": ["In 0 (5 O and 1 H, was 5 O) 2.38 0.47 0.11", "Ga 58 (6 O) 2.41 -0.10 0.19", "O 106 (In4) 2.44 0.20 -0.23", "In 9 (6 O, was 5 O) 2.49 -0.16 -0.13", "O 144 (In4) 2.61 -0.17 -0.08", "O 107 (In3Ga) 2.64 0.10 0.07", "O 139 (In2Ga) 2.73 -0.38 -0.32", "O 152 (In3Ga) 2.73 0.33 0.33", "In 46 (5 O, was 6 O) 2.92 0.32 0.29", "Ga 60 (4 O) 3.20 0.11 -0.06", "O 142 (In4) 3.25 0.72 0.17", "O 136 (In2Ga) 3.26 0.29 0.07", "O 119 (In2Ga) 3.26 -0.07 -0.06", "O 158 (In4) 3.36 0.21 0.03", "O 173 (InGa2) 3.41 0.31 -0.02", "O 151 (In2Ga) 3.41 -0.49 -0.06", "O 83 (In4) 3.43 0.15 0.08", "In 36 (5 O) 3.43 0.63 0.09", "Ga 55 (4 O) 3.59 -0.05 -0.01", "O 174 (In2Ga) 3.73 -0.07 0.04", "O 156 (In2Ga2) 3.75 -0.09 0.12", "O 166 (In2Ga) 3.85 0.42 0.27", "O 100 (In2Ga2) 3.88 0.39 -0.09", "In 23 (5 O) 3.93 0.25 0.07", "In 2 (6 O) 3.94 -0.09 0.06"]}, "initial-state_shifts_in_r²SCAN_of_the_cell's_107_O_other_than_a_hydroxyl's": {"mean_change_from_the_perfect_film_of_the_16_within_4_Å_eV": 0.02, "greatest_eV": {"here": 0.72, "at_the_same_sites_in_the_perfect_film": 0.85}, "number_over_+0.8_eV": {"here": 0, "at_the_same_sites_in_the_perfect_film": 3}}, "mean_seconds_for_one_hole_on_16_vCPUs,_with_the_last_two_starting_from_r²SCAN's_orbitals": {"the start in PBEsol": 275, "r²SCAN": 445, "LAK": 644, "HSE06": 2692}, "run_times": ["r²SCAN ground state, with core levels and field gradients, in VASP, 2 runs (180 to 182 atoms): 714 to 853 s each on 16 vCPUs (AMD EPYC).", "single points with a core hole in r²SCAN, then LAK, then HSE06, in VASP, 2 runs (182 atoms): 3,220 to 4,898 s each on 16 vCPUs (AMD EPYC).", "LAK ground state, with core levels and field gradients, in VASP (182 atoms): 747 s on 16 vCPUs (Intel Xeon).", "HSE06 ground state, with core levels and field gradients, in VASP (182 atoms): 2,377 s on 16 vCPUs (AMD EPYC)."]}